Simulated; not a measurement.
{"material": "amorphous B₄₉Ge₃₉Si₁₂ oxide", "family": "silicate glasses and oxynitrides", "design": {"base": "B", "second": "Ge", "second_percent": 39, "third": "Si", "third_percent": 12, "fourth": null, "fourth_percent": 0, "nitrogen": 0}, "nominal_atomic_percent": {"B": 17.79, "Ge": 14.16, "O": 63.7, "Si": 4.36}, "method": "The learned potential PET-MAD-S 1.6 cooled 6 melts of about 101 atoms (starting temperature 3100 to 4200 K) at 85 to 110 K/ps, with its pressure corrected to DFT's, to 45% of their starting temperature, and then to 300 K in a few ps. r²SCAN+rVV10 then relaxed each glass's atoms and volume at 0 K. Springs kept the hot anions from pairing. So fast a quench leaves more disorder than a real glass has, and the composition may really crystallise or unmix. VASP then calculated the cells in r²SCAN+rVV10 at one k-point, without spin. A cell counts as relaxed if no force is over 0.15 eV/Å. A learned potential proposes how the ions follow a strain or a field, and directions in which it slides are pinned. That can leave one cell's modulus a fifth too high. The moduli are Voigt's averages, an upper bound. Neighbours are counted within 1.32 times the cation's usual distance to its three nearest anions, and their means are over the cations. The mean bond length averages each kind of bond's median. The formation energy is from the elements' crystals and molecules, whose runs had their own cutoff and k-meshes, with no correction. The electrons' responses are plain r²SCAN's. The spectrum is of independent electrons on a finer mesh, with the empty bands raised by HSE06's shift. Tauc's line is fitted where α is 30,000 to 200,000 per cm, and no gap is given where it ends well below the cells' lowest transitions. The index is at 633 nm, from ε∞ in a finite field, with that spectrum's dispersion.", "check_against_measurements": {"summary": "Against measurements on dense films and bulk glasses of oxides and oxynitrides, this method's mean error, and its root-mean-square error in a change, were: density 1% low and 5% (45 cases); Young's modulus 18% low and 21% (29 cases); index 1% high and 3% (34 cases); dielectric constant κ 3% low and 37% (76 cases); Tauc gap 13% low and 23% (31 cases, and 1 with no value). Over amorphous materials of all sorts, they were 1% high and 2% for 50 bond lengths, and 1% high and 13% for 53 coordination numbers. No formation energy or thermal conductivity was compared.", "properties": {"density": {"bar": "met", "least_change_taken_as_resolved": "12%"}, "Young's modulus": {"bar": "missed, with an error in a change of 21% (23% among films), against a bar of 11% and 64% for predicting no change", "least_change_taken_as_resolved": "26%"}, "refractive index": {"bar": "missed, with an error in a change of 4.1% among films, against a bar of 3.5% and 19% for predicting no change", "least_change_taken_as_resolved": "7%"}, "dielectric constant κ": {"bar": "missed, with an error in a change of 37% (45% among films), against a bar of 15% and 90% for predicting no change", "least_change_taken_as_resolved": "57%"}, "Tauc gap": {"bar": "missed, with an error in a change of 23%, against a bar of 9% and 39% for predicting no change", "least_change_taken_as_resolved": "26%"}, "mean bond length": {"bar": "missed, with an error in a change of 2.7% among films, against a bar of 2% and 22% for predicting no change", "least_change_taken_as_resolved": "4%"}, "mean coordination number": {"bar": "missed, with an error in a change of 13% (15% among films), against a bar of 10% and 69% for predicting no change", "least_change_taken_as_resolved": "17%"}}}, "density_g_per_cm3": {"mean": 2.752, "standard_error": 0.077, "cells": 6}, "youngs_modulus_gpa": {"mean": 38.579, "standard_error": 2.637, "cells": 6}, "refractive_index": {"mean": 1.539, "standard_error": 0.023, "cells": 4}, "static_dielectric_constant": {"mean": 4.488, "standard_error": 0.221, "cells": 4}, "tauc_gap_ev": {"mean": 5.934, "standard_error": 0.055, "cells": 4}, "mean_coordination": {"mean": 3.527, "standard_error": 0.015, "cells": 6}, "mean_bond_length_angstrom": {"mean": 1.574, "standard_error": 0.002, "cells": 6}, "formation_energy_ev_per_atom": {"mean": -2.222, "standard_error": 0.008, "cells": 6}, "reuss_lower_bound_on_youngs_modulus_gpa": 29.308, "neighbours": {"B": {"O": {"number": 3.0, "median_distance_angstrom": 1.37}}, "Ge": {"O": {"number": 4.047, "median_distance_angstrom": 1.75}}, "O": {"B": {"number": 0.839, "median_distance_angstrom": 1.37}, "Ge": {"number": 0.902, "median_distance_angstrom": 1.75}, "Si": {"number": 0.269, "median_distance_angstrom": 1.62}}, "Si": {"O": {"number": 4.0, "median_distance_angstrom": 1.62}}}, "spectrum": {"note": "Near and below the gap it includes the defect states that so fast a quench leaves.", "photon_energy_ev": [4.9, 5.4, 5.9, 6.4, 6.9, 7.4, 7.9, 8.4, 8.9], "epsilon_2": [0.012, 0.006, 0.023, 0.074, 0.27, 0.588, 0.832, 0.959, 1.014]}, "notes_on_the_results": {"remarks": ["HSE06's highest filled and lowest empty levels at Γ, which may be a defect's, lie 6.23, 5.65, 5.02, 4.35 eV apart in the cells. It puts the six levels on each side of the gap 1.37 eV further apart, on average, than r²SCAN does.", "Tauc's line is fitted to the cells' mean r²SCAN spectrum of independent electrons, raised by that much, where α is 30,000 to 200,000 cm⁻¹. α first reaches 10,000 cm⁻¹ at 6.30 eV and 100,000 cm⁻¹ at 7.30 eV.", "The cells' own indices are 1.484, 1.534, 1.536, 1.597, and those cells' mean density is 2.764 g/cm³."]}, "run_times": ["melt and quench on the learned potential PET-MAD-S 1.6 (with VASP's single points, to correct its pressure), 6 runs (99 to 102 atoms): 7,743 to 10,690 s each on 4 vCPUs (AMD EPYC).", "r²SCAN+rVV10 relaxation in VASP, 6 runs (99 to 102 atoms): 520 to 2,666 s each on 16 vCPUs (AMD EPYC, Intel Xeon).", "r²SCAN response to a field in VASP, 4 runs (99 to 102 atoms): 1,178 to 3,291 s each on 16 vCPUs (AMD EPYC, Intel Xeon).", "r²SCAN response to a field in VASP (again, by damped steps, as the Born charges had missed their sum rule) (99 atoms): 3,866 s on 16 vCPUs (AMD EPYC).", "r²SCAN+rVV10 force constants in VASP, 4 runs (99 to 102 atoms): 1,323 to 1,809 s each on 16 vCPUs (AMD EPYC).", "r²SCAN+rVV10 elastic constants in VASP, 6 runs (99 to 102 atoms): 1,653 to 2,664 s each on 16 vCPUs (AMD EPYC, Intel Xeon).", "HSE06 levels in VASP, 4 runs (99 to 102 atoms): 159 to 338 s each on 16 vCPUs (AMD EPYC, Intel Xeon).", "r²SCAN optical spectrum in VASP, 4 runs (99 to 102 atoms): 500 to 818 s each on 16 vCPUs (AMD EPYC, Intel Xeon)."]}